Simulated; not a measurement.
{"formula": "ZnSiP2", "space_group": "I-42d", "property": "the electronic and static permittivities, Born charges and optical vibrations at Γ", "method": {"name": "the dielectric response, starting from the crystal as relaxed in PBE+D3", "program": "our DFT code", "run_in": "PBE+D3", "as_run": ["Our DFT code calculated the response to a field and the vibrations at Γ by perturbation theory in PBE+D3, for the relaxed crystal. The k-mesh may be coarse for the vibrations. It wasn't refined further, since a small error in their forces would change the static permittivity by under 4%."], "by_quantity": ["birefringence: PBE+D3, of the electrons alone, at long wavelengths; in size", "refractive index: PBE+D3, of the electrons alone, at long wavelengths"], "in_general": "Perturbation theory gives the electronic permittivity and, except in most magnets, the Born charges. Where it can't take the ground state's functional, another stands in. Harmonic vibrations give the ions' part. Against measurements, r²SCAN's electronic permittivity was typically 5% off (HSE06's 2%), at worst 31% high or 66% low, and the top frequency 3%. Across 120 crystals, r²SCAN's static permittivity was typically 4% off below 20, and 21% above. Our DFT code gives the electrons' response and force constants. A repeat uses VASP. Our own scripts take slopes where runs give only forces or Berry phases, impose symmetry and sum rules, find the modes, and apply Gonze and Lee's formulas.", "caveats": ["In our tests r²SCAN's ε∞ was 7% above measurement in GaAs, but 29% in Cu₂O, whose band edge has d states."]}, "caution": "Some of these results are doubtful; see the notes after them.", "values": {"electronic_permittivity": 10.5, "static_permittivity": 12.1, "refractive_index": 3.24, "birefringence": 0.017, "lowest_optical_vibration_at_Γ_in_cm⁻¹": 99, "highest_vibration_at_Γ_without_the_longitudinal_shift_in_cm⁻¹": 492, "highest_vibration_at_Γ_with_the_longitudinal_shift_in_cm⁻¹": 512}, "structure": {"cell": {"a": 5.353, "c": 10.416}, "sites": [["Zn", "4a", 0, 0, 0], ["Si", "4b", 0, 0, 0.5], ["P", "8d", 0.2662, 0.25, 0.125]], "relaxed_in": "PBE+D3", "starting_structure": "a calculated one from the Open Quantum Materials Database"}, "notes_on_the_results": {"notes": ["Our DFT code calculated the response to a field and the vibrations at Γ by perturbation theory in PBE+D3, for the relaxed crystal. The k-mesh may be coarse for the vibrations. It wasn't refined further, since a small error in their forces would change the static permittivity by under 4%.", "Electronic permittivity ε∞, with the ions held: 10.46 in the plane of a and b and 10.57 along c, with a mean of 10.50. Well below the gap and above the vibrations, the mean gives a refractive index of 3.240, and the birefringence is 0.017, with the higher index for a field along c. In PBE+D3, whose gaps are usually too narrow, the least direct gap is only 1.27 eV, so the index and the figures that follow from it may be too large. In our tests r²SCAN's ε∞ was 7% above measurement in GaAs, but 29% in Cu₂O, whose band edge has d states.", "Born charges in e, as means over directions: Zn +1.58, Si +2.17, P −1.88 (principal values −2.09, −1.82 and −1.72).", "Static permittivity, with the ions free and the cell held: 12.1 in the plane of a and b and 12.2 along c, with a mean of 12.1. Of the 1.65 that the ions add to the mean, 0.54 comes from the vibration at 491 cm⁻¹ (kinetic energy 55% Si and 45% P), 0.28 from that at 348 cm⁻¹ (80% P and 17% Zn) and 0.27 from that at 492 cm⁻¹ (53% P and 47% Si). The lowest vibration that adds 0.1 or more is at 180 cm⁻¹ (36% P, 34% Si and 30% Zn), and adds 0.12. The polar vibrations' mean frequency, weighted by what each adds and taken over inverse squares, is 348 cm⁻¹.", "Optical vibrations at Γ, without the longitudinal shift, in cm⁻¹: 99* (×2), 130, 143*, 180* (×2), 260* (×2), 327, 328, 332* (×2), 338, 348*, 386, 463* (×2), 468, 491* (×2), 492*. Those marked * are infrared-active. The lowest one's kinetic energy is 72% Zn and 24% P, and the highest one's 53% P and 47% Si. With the field that a long polar wave brings, the highest frequency in any direction is 512 cm⁻¹."], "on_the_method": {"caveats": ["In PBE+D3, whose gaps are usually too narrow, the least direct gap is only 1.27 eV, so the index and the figures that follow from it may be too large."]}}, "run_times": {"this_calculation": ["Our DFT code, PBE+D3 DFPT Γ-point phonons, permittivity and Born charges with their ground state (8 atoms, 147 k-points, 256-point k-mesh for the field's response in a reduced basis): 97 s on 16 vCPUs (Intel Xeon)."]}}